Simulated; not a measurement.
{"material": "I4/mmm Gd₂BiO₂(101) on R-3m Bi₄Se₃(0001)", "family": "joints between two conductors", "design": {"substrate": "Bi4Se3", "film": "Gd2BiO2", "fit": 1}, "method": "One abrupt interface between two stoichiometric slabs in vacuum, at 0 K, with the film strained to the substrate. Indices are on the axes of each space group's standard setting. Each crystal was relaxed beforehand in r²SCAN+rVV10 in VASP. The learned potential PET-MAD ranked its faces and endings, and with D3 chose the arrangement, and but for magnetic metals and some other magnets set the film's thinning and inner displacements and each slab's far face, which DFT holds as they are. r²SCAN+rVV10 in our DFT code (PAW, 480 eV, dipole correction) relaxed up to 6 Å on each side of the interface, and the same atoms of each slab alone, for up to three pairs of endings. The values are those of the pair with the highest work of separation less the cost of its two cuts, which is the potential's less what the bare slabs gain in DFT.", "check_against_measurements": {"summary": "The works were compared with published values for 30 pairs. The 6 pairs of solid elements, whose values rest on estimated surface energies, were 0.27 J/m² off (root mean square), but the 24 of a metal on a carbide, nitride or boride, mostly measured as liquid drops and then raised by 28% (the median by which the solid metals' calculated surface energies exceed their liquids' measured surface tensions), were 1.3 J/m² too high on average, and their differences hardly beat predicting none (1.15 against 1.26 J/m²). The work functions of 41 faces, nearly all of elements, were 0.31 eV off, and 0.11 eV too low on average. Works between other compounds, and the distance, are unchecked. About a fifth of the library was added after this comparison: most of its magnets, ordered alloys and semimetals, every crystal of over 24 atoms, and those with Pr, Nd or a noble gas.", "properties": {"work of separation": {"bar": "missed, with an error in a change of 1.18 J/m², against a bar of 0.45 and 1.44 for predicting no change", "least_change_taken_as_resolved": "1.45 J/m²"}, "contact potential": {"bar": "missed, with an error in a change of 0.41 eV, against a bar of 0.30 and 0.82 for predicting no change", "least_change_taken_as_resolved": "0.45 eV"}}}, "known_limit": "Where our DFT code holds a lanthanide's 4f shell in the core, it uses pslibrary's PAW files with an added f projector. That projector was set by agreement with VASP, so a repeat in VASP isn't wholly independent.", "warnings": ["The 4f electrons of Gd are held in the core, as for a trivalent atom, by pslibrary's PAW files with an added f projector that was set by agreement with VASP.", "Nothing tests how far the two crystals would react in time, or whether this interface could be grown. Other faces, endings or oxygen contents can give very different values."], "caution": "Some of these results are doubtful; see the notes after them.", "substrate": {"formula": "Bi4Se3", "space_group": "R-3m", "lattice_lengths_A": [4.275, 4.275, 40.73], "face": "(0001)", "cells_in_the_ending": 1, "outer_planes_before_relaxing": "Se, Bi at 1.5 Å", "on_the_relaxed_bare_face": "each element's outermost atom lies at a depth of 0.0 Å for Se and 1.5 Å for Bi", "bare_work_function_eV": 4.98}, "film": {"formula": "Gd2BiO2", "space_group": "I4/mmm", "lattice_lengths_A": [3.882, 3.882, 13.511], "face": "(101)", "cells_in_the_ending": 1, "outer_planes_before_relaxing": "O, Gd at 0.3 Å, Gd at 1.6 Å, O at 1.9 Å", "on_the_relaxed_bare_face": "each element's outermost atom lies at a depth of 0.0 Å for O, 0.5 Å for Gd and 2.4 Å for Bi", "note": "The lattice lengths are the unstrained crystal's, and the bare levels the strained film's.", "bare_work_function_eV": 2.09}, "fit": "4 cells of Gd₂BiO₂(101) on 7 of Bi₄Se₃(0001), with [11-1] along [10-10], in 110.8 Å² and 129 atoms; the film is strained by +2.6% and −1.1% in the plane and −0.1% along its normal", "values": {"work_of_separation_J_per_m2": 0.71, "shortest_distance_across_A": 2.94, "contact_potential_eV": -2.89}, "standard_errors": {}, "definitions": {"work_of_separation_J_per_m2": "The energy to part the interface into two relaxed slabs, with the film still strained.", "shortest_distance_across_A": "The shortest distance between an atom of the substrate and one of the film.", "contact_potential_eV": "The film's work function less the substrate's, on the bare faces that join."}, "search": ["the learned potential PET-MAD, with D3's dispersion, relaxed 96 placings of 6 pairs of endings, and has a work of separation of 0.72 J/m² for this one", "Bi₄Se₃ ends, before relaxing and in one cell of its face, in Se, Bi at 1.5 Å", "Gd₂BiO₂ ends, before relaxing and in one cell of its face, in O, Gd at 0.3 Å, Gd at 1.6 Å, O at 1.9 Å", "the potential has no spin, and was given Y in place of Gd"], "other_endings": ["in the same DFT with Bi₄Se₃ ending in Bi, Bi at 1.7 Å, which ranks 0.10 J/m² behind: contact potential −2.34 eV and work of separation 0.61 J/m², with a bare work function of 4.43 eV for Bi₄Se₃ and Gd–Bi nearest across (its joined cell's furthest atom, of Bi, moved 0.39 Å)", "in the same DFT with Gd₂BiO₂ ending in Gd, O at 0.3 Å, Bi at 1.2 Å, O at 2.2 Å, which ranks 0.13 J/m² behind: contact potential −2.46 eV and work of separation 0.69 J/m², with a bare work function of 2.52 eV for Gd₂BiO₂ and Gd–Se nearest across (its joined cell's furthest atom, of O, moved 0.85 Å)"], "bonding": "shortest distance across 2.94 Å (Gd–Se, the film's atom first); contacts within 1.17 times their covalent radii and 0.7 Å of both atoms' shortest: Gd–Se 4.5 per nm² at 2.94–3.36 Å", "structure": {"cell_A": [[0.0, 7.404, 0.0], [-14.962, -3.702, 0.0], [0.0, 0.0, 40.32]], "symbols": "Bi Bi Se Bi Se Bi Se Bi Bi Se Bi Se Bi Se Bi Bi Se Bi Se Bi Se Bi Bi Se Bi Se Bi Se Bi Bi Se Bi Se Bi Se Bi Bi Se Bi Se Bi Se Bi Bi Se Bi Se Bi Se Bi O Gd Gd O Bi O Gd Gd O Bi O Gd Gd O Bi O Gd Gd O Bi O Gd Gd O Bi O Gd Gd O Bi O Gd Gd O Bi O Gd Gd O Bi O Gd Gd O Bi O Gd Gd O Bi O Gd Gd O Bi O Gd Gd O Bi O Gd Gd O Bi O Gd Gd O Bi O Gd Gd O Bi O Gd Gd O", "substrate_atoms": 49, "positions_from_the_learned_potential_A": [[-10.69, 1.23, 6.96], [-14.96, 3.7, 8.71], [-12.82, 2.47, 11.31], [-10.69, 1.23, 12.81], [-12.85, -0.04, 14.74], [-12.82, 2.49, 16.46], [-10.67, 1.12, 17.84], [-6.41, 1.23, 6.96], [-10.69, 3.7, 8.71], [-8.55, 2.47, 11.31], [-6.41, 1.23, 12.81], [-8.57, -0.0, 14.73], [-8.51, 2.5, 16.51], [-6.43, 1.21, 18.03], [-8.55, 4.94, 6.96], [-12.82, 0.0, 8.71], [-10.69, -1.23, 11.31], [-8.55, 4.94, 12.81], [-10.65, 3.67, 14.67], [-10.73, -1.36, 16.53], [-8.53, 4.97, 18.09], [-2.14, 1.23, 6.96], [-6.41, 3.7, 8.71], [-4.27, 2.47, 11.31], [-2.14, 1.23, 12.81], [-4.28, 0.04, 14.71], [-4.22, 2.49, 16.54], [-2.23, 1.38, 18.27], [-4.27, 4.94, 6.96], [-8.55, 0.0, 8.71], [-6.41, -1.23, 11.31], [-4.27, 4.94, 12.81], [-6.41, 3.72, 14.73], [-6.53, -1.27, 16.51], [-4.24, 5.03, 17.96], [-12.82, -2.47, 6.96], [-2.14, 3.7, 8.71], [-14.96, -1.23, 11.31], [-12.82, -2.47, 12.81], [-14.93, 3.68, 14.66], [-0.0, 2.39, 16.54], [-12.87, -2.47, 18.16], [-14.96, 1.23, 6.96], [-4.27, 0.0, 8.71], [-2.14, 6.17, 11.31], [-14.96, 1.23, 12.81], [-2.16, 3.76, 14.76], [-2.23, 6.22, 16.49], [-14.93, 1.21, 17.76], [-1.93, 5.14, 33.36], [-0.97, 1.65, 33.22], [-3.07, 2.12, 32.91], [-4.34, -0.75, 31.65], [-2.72, 0.74, 31.28], [-1.7, 4.31, 30.36], [-4.44, -0.32, 29.45], [-2.83, 1.19, 29.1], [-4.04, 5.48, 27.93], [-2.43, -0.38, 27.61], [-1.42, 3.28, 26.68], [-4.15, 6.02, 25.75], [-2.54, 0.15, 25.43], [-3.73, 4.4, 24.27], [-2.12, 5.88, 23.93], [-1.1, 2.08, 22.74], [-3.88, 4.92, 22.07], [-2.24, 6.37, 21.78], [-3.5, 3.44, 20.5], [-1.84, 4.8, 20.29], [-5.67, 4.22, 33.36], [-4.71, 0.72, 33.22], [-6.81, 1.19, 32.91], [-8.08, -1.67, 31.65], [-6.46, -0.18, 31.28], [-5.44, 3.39, 30.36], [-8.18, -1.24, 29.45], [-6.57, 0.26, 29.1], [-7.78, 4.56, 27.93], [-6.17, -1.31, 27.61], [-5.16, 2.35, 26.68], [-7.89, 5.09, 25.75], [-6.28, -0.78, 25.43], [-7.47, 3.46, 24.32], [-5.86, 4.97, 23.94], [-4.54, 1.22, 22.75], [-7.6, 3.95, 22.15], [-6.0, 5.42, 21.8], [-7.22, 2.39, 20.68], [-5.64, 3.81, 20.32], [-9.41, 3.29, 33.36], [-8.45, -0.2, 33.22], [-10.55, 0.27, 32.91], [-11.82, -2.6, 31.65], [-10.2, -1.11, 31.28], [-9.18, 2.46, 30.36], [-11.92, -2.17, 29.45], [-10.31, -0.66, 29.1], [-11.52, 3.63, 27.93], [-9.91, -2.24, 27.61], [-8.9, 1.43, 26.68], [-11.63, 4.17, 25.75], [-10.02, -1.7, 25.43], [-11.22, 2.54, 24.33], [-9.61, 4.04, 23.95], [-8.52, 0.18, 22.76], [-11.33, 3.04, 22.15], [-9.71, 4.48, 21.8], [-10.95, 1.47, 20.72], [-9.31, 2.85, 20.35], [-13.15, 2.37, 33.36], [-12.19, -1.13, 33.22], [-14.29, -0.66, 32.91], [-0.6, 0.18, 31.65], [-13.94, -2.03, 31.28], [-12.92, 1.54, 30.36], [-0.7, 0.61, 29.45], [-14.05, -1.59, 29.1], [-0.3, 6.41, 27.93], [-13.65, -3.16, 27.61], [-12.64, 0.5, 26.68], [-0.41, 6.94, 25.75], [-13.76, -2.63, 25.43], [-0.0, 5.32, 24.29], [-13.35, 3.1, 23.94], [-12.53, -0.78, 22.74], [-0.12, 5.84, 22.1], [-13.44, 3.57, 21.79], [-14.7, 0.63, 20.6], [-13.02, 1.98, 20.32]], "relaxed_positions_A": [[-10.69, 1.23, 6.96], [-14.96, 3.7, 8.71], [-12.82, 2.47, 11.31], [-10.69, 1.23, 12.81], [-12.83, -0.02, 14.69], [-12.83, 2.5, 16.45], [-10.67, 1.14, 17.83], [-6.41, 1.23, 6.96], [-10.69, 3.7, 8.71], [-8.55, 2.47, 11.31], [-6.41, 1.23, 12.81], [-8.55, 0.01, 14.7], [-8.51, 2.51, 16.49], [-6.41, 1.21, 18.0], [-8.55, 4.94, 6.96], [-12.82, 0.0, 8.71], [-10.69, -1.23, 11.31], [-8.55, 4.94, 12.81], [-10.65, 3.67, 14.65], [-10.71, -1.32, 16.49], [-8.52, 4.97, 18.04], [-2.14, 1.23, 6.96], [-6.41, 3.7, 8.71], [-4.27, 2.47, 11.31], [-2.14, 1.23, 12.81], [-4.27, 0.05, 14.68], [-4.23, 2.49, 16.5], [-2.2, 1.37, 18.17], [-4.27, 4.94, 6.96], [-8.55, 0.0, 8.71], [-6.41, -1.23, 11.31], [-4.27, 4.94, 12.81], [-6.42, 3.72, 14.69], [-6.5, -1.25, 16.47], [-4.23, 5.0, 17.94], [-12.82, -2.47, 6.96], [-2.14, 3.7, 8.71], [-14.96, -1.23, 11.31], [-12.82, -2.47, 12.81], [-14.93, 3.7, 14.64], [0.01, 2.42, 16.5], [-12.85, -2.47, 18.08], [-14.96, 1.23, 6.96], [-4.27, 0.0, 8.71], [-2.14, 6.17, 11.31], [-14.96, 1.23, 12.81], [-2.15, 3.77, 14.72], [-2.22, 6.2, 16.47], [-14.93, 1.21, 17.78], [-1.94, 5.13, 33.46], [-0.98, 1.63, 33.32], [-3.08, 2.1, 33.01], [-4.35, -0.76, 31.74], [-2.73, 0.73, 31.38], [-1.71, 4.29, 30.46], [-4.45, -0.33, 29.54], [-2.84, 1.17, 29.2], [-4.05, 5.47, 28.03], [-2.44, -0.4, 27.71], [-1.43, 3.26, 26.78], [-4.16, 6.0, 25.85], [-2.55, 0.13, 25.53], [-3.74, 4.34, 24.34], [-2.14, 5.87, 24.0], [-1.12, 2.06, 22.77], [-3.88, 4.87, 22.13], [-2.26, 6.38, 21.83], [-3.5, 3.38, 20.54], [-1.85, 4.8, 20.31], [-5.68, 4.2, 33.46], [-4.72, 0.7, 33.32], [-6.83, 1.17, 33.01], [-8.09, -1.69, 31.74], [-6.47, -0.2, 31.38], [-5.45, 3.37, 30.46], [-8.19, -1.26, 29.54], [-6.58, 0.24, 29.2], [-7.79, 4.54, 28.03], [-6.18, -1.33, 27.71], [-5.17, 2.34, 26.78], [-7.9, 5.07, 25.85], [-6.29, -0.8, 25.53], [-7.48, 3.42, 24.37], [-5.87, 4.94, 24.01], [-4.76, 1.14, 22.77], [-7.62, 3.95, 22.19], [-6.01, 5.43, 21.84], [-7.24, 2.38, 20.68], [-5.65, 3.83, 20.33], [-9.42, 3.28, 33.46], [-8.46, -0.22, 33.32], [-10.57, 0.25, 33.01], [-11.83, -2.61, 31.74], [-10.22, -1.12, 31.38], [-9.19, 2.44, 30.46], [-11.93, -2.19, 29.54], [-10.32, -0.68, 29.2], [-11.53, 3.62, 28.03], [-9.92, -2.25, 27.71], [-8.91, 1.41, 26.78], [-11.64, 4.15, 25.85], [-10.03, -1.72, 25.53], [-11.23, 2.5, 24.37], [-9.62, 4.02, 24.02], [-8.55, 0.18, 22.79], [-11.35, 3.05, 22.19], [-9.73, 4.52, 21.84], [-10.96, 1.46, 20.74], [-9.34, 2.89, 20.35], [-13.16, 2.35, 33.46], [-12.2, -1.15, 33.32], [-14.31, -0.68, 33.01], [-0.61, 0.16, 31.74], [-13.96, -2.05, 31.38], [-12.93, 1.52, 30.46], [-0.71, 0.59, 29.54], [-14.06, -1.61, 29.2], [-0.31, 6.39, 28.03], [-13.66, -3.18, 27.71], [-12.65, 0.49, 26.78], [-0.42, 6.92, 25.85], [-13.77, -2.65, 25.53], [-0.0, 5.27, 24.35], [-13.36, 3.1, 24.01], [-12.38, -0.74, 22.81], [-0.13, 5.82, 22.15], [-13.47, 3.6, 21.83], [-14.71, 0.58, 20.65], [-13.05, 1.99, 20.34]], "largest_force_eV_per_A": 0.041}, "notes_on_the_results": {"warnings": ["Bi₄Se₃ has few states at its Fermi level, which its faces, strain or doping can therefore move, and it's calculated without spin–orbit coupling."]}, "run_times": ["structure search with the learned potential PET-MAD and D3 (129 atoms): 312 s on 16 vCPUs (Intel Xeon).", "r²SCAN+rVV10 relaxation of a slab in our DFT code, 5 runs (80 to 129 atoms): 1,222 to 4,438 s each on 16 vCPUs (Intel Xeon).", "r²SCAN+rVV10 single point of a slab in our DFT code, 3 runs (129 atoms): 1,545 to 2,242 s each on 60 vCPUs (Intel Xeon).", "r²SCAN+rVV10 relaxation of a slab in our DFT code, 2 runs (49 atoms): 28 to 49 s each on 16 vCPUs (AMD EPYC, Intel Xeon).", "r²SCAN+rVV10 single point of a slab in our DFT code, 2 runs (49 atoms): 47 to 85 s each on 16 vCPUs (AMD EPYC, Intel Xeon).", "r²SCAN+rVV10 single point of a slab in our DFT code, 2 runs (80 atoms): 1,704 to 2,743 s each on 16 vCPUs (Intel Xeon)."]}